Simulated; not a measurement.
{"formula": "Cs2La2PaS6", "space_group": "C2/m", "property": "magnetic ground state among collinear orders", "method": {"name": "r²SCAN+rVV10", "program": "our DFT code", "known_error": "On compounds of Ce, Yb and the actinides in our tests, it told rightly whether a magnet has a net moment or is an antiferromagnet in 29 of 41, and gave moments to 30 of 43 that have no magnetic order. Its competing phases and elements may have used any of our builds. Put on one zero, their energies agreed within 0.13 meV per atom in nine of ten, but about one magnetic run in fifty ended in another state."}, "notes": ["The moments are spins alone, and a site's is that within a sphere whose radius is about 0.4 of its atom's shortest bond.", "The values with spin–orbit coupling rest on a further run, with no atom moved and the spins started along c. All the others leave it out.", "Few compounds of Pa have been made, so a missing competing phase is likelier than usual.", "A partly filled 5f shell has several states in r²SCAN, and a calculation can end in one that is up to 0.1 eV per atom above the lowest, with another gap and another ranking of the magnetic orders.", "The moments on protactinium are the spins alone, without the orbital moment, which opposes the spin and is usually as large or larger. The real moments on protactinium, and their order, may be quite different, or they may vanish.", "r²SCAN puts the filled 5f levels of protactinium too high and the empty ones too low, so the real gap may be much wider than r²SCAN's.", "With spin–orbit coupling a gap in r²SCAN+rVV10 is usually too narrow, so it needn't be nearer the real one than the gap without."], "caution": "Some of these results are doubtful; see the notes after them.", "structure": {"cell": {"a": 7.332, "b": 12.612, "c": 8.496, "beta": 106.94}, "sites": [["Cs", "4g", 0, 0.1702, 0], ["La", "4h", 0, 0.3343, 0.5], ["Pa", "2c", 0, 0, 0.5], ["S", "4i", 0.2532, 0, 0.3178], ["S", "8j", 0.2196, 0.16, 0.6816]], "relaxed_in": "r²SCAN+rVV10", "starting_structure": "a calculated one from the Alexandria database"}, "values": {"magnetic_order": "ferromagnetic", "kind_of_order_is_decided_in_this_method": false, "net_moment_μB_per_formula_unit": 1.0, "magnetisation_T": 0.031, "site_moments_μB": {"Pa": 0.9}, "with_spin_orbit": {"sizes_of_spin_moments_μB": {"Pa": 0.81}, "net_spin_moment_μB_per_formula_unit": 0.93}, "without_it_on_the_same_k_points": {"sizes_of_spin_moments_μB": {"Pa": 0.9}, "net_spin_moment_μB_per_formula_unit": 1.0}, "list_of_orders": [{"order": "parallel spins", "energy_meV_per_magnetic_atom": 0}, {"order": "spins opposed in none of the Pa–Pa pairs at 7.29 Å and all at 8.50 Å", "energy_meV_per_magnetic_atom": 0.0}, {"order": "spins opposed in half of the Pa–Pa pairs at 7.29 Å and none at 8.50 Å", "energy_meV_per_magnetic_atom": 1.9}, {"order": "spins opposed in half of the Pa–Pa pairs at 7.29 Å and all at 8.50 Å", "energy_meV_per_magnetic_atom": 1.9}, {"order": "spins opposed in all of the Pa–Pa pairs at 7.29 Å and none at 8.50 Å", "energy_meV_per_magnetic_atom": 2.2}]}, "ground_state": {"method": "r²SCAN+rVV10", "program": "our DFT code", "energy_above_hull_meV_per_atom": 32}, "repeats": [{"of": "relaxation and ground state", "report": ["VASP relaxed Cs₂La₂PaS₆ again in r²SCAN+rVV10, from our DFT code's structure but with its own starting spins, with VASP's own PAW files and energies of the elements. Our DFT code's values are in brackets.", "It has space group C2/m, with a = 7.334 Å (7.332 Å), b = 12.618 Å (12.612 Å), c = 8.497 Å (8.496 Å), β = 106.95° (106.94°), and no atom shifted by more than 0.003 Å within the cell.", "Formation energy: −2.121 eV per atom (−2.111).", "Volume: 34.19 Å³ per atom (34.16).", "Gap: 0.78 eV (0.71).", "Net moment: 1.00 μB per formula unit (1.00).", "Largest site moment: 0.91 μB (0.90).", "Magnetism: undecided, since the lowest states are too close to rank with confidence. One has opposed spins and no net moment, and the results here are for another, which is ferromagnetic, with a net moment of 1.00 μB per formula unit (μ₀M = 0.031 T). The moments within atomic spheres, whose radii are about 0.4 of each atom's shortest bond and so grow with it, are Pa 0.91 μB.", "This is the lowest state found from seven collinear starts. On the structure relaxed from parallel spins, rougher runs with fewer k-points give the states these energies in meV per Pa, by the share of Pa–Pa pairs that are opposed: parallel, 0; none at 7.30 Å and all at 8.50 Å, +0.1; half at 7.30 Å and all at 8.50 Å, +1.9; half at 7.30 Å and none at 8.50 Å, +2.0; all at 7.30 Å and all at 8.50 Å, +2.2. With the full k-points, and relaxed only where that promised a gain, the best other state lies 0.1 meV per Pa higher. In the rougher runs, an opposed order at +1.9 meV per Pa has a gap in r²SCAN+rVV10 that is 0.05 eV wider than parallel spins'. The list leaves out further states, from +2.2 up."], "run_times": {"this_calculation": ["VASP, r²SCAN+rVV10 single point, 7 runs (11 atoms, light settings): from 5.0 min (3×3×3 k-mesh) to 11 min (36 k-points, spin-polarised) on 4 vCPUs, summing to 55 min.", "VASP, r²SCAN+rVV10 single point, 8 runs (spin-polarised): from 8.0 min (11 atoms, 63 k-points) to 36 min (22 atoms, 32 k-points) on 16 vCPUs, summing to 1.9 h.", "The learned potential PET-OMat, finite-difference Hessian to precondition DFT's relaxation (11 atoms): 9 s on 4 vCPUs (Intel Xeon).", "VASP, r²SCAN+rVV10 relaxation (11 atoms, 24 k-points, spin-polarised, 3 steps): 10 min on 16 vCPUs (AMD EPYC).", "VASP, r²SCAN+rVV10 single point with band energies (11 atoms, 4×4×4 k-mesh, bands at 145 k-points, spin-polarised): 33 min on 16 vCPUs (AMD EPYC).", "Together these used 46 vCPU-hours."]}}], "notes_on_the_results": {"notes": ["By their coarse meshes of k-points, the list's energies can be several meV off.", "The magnetic order is undecided, since the lowest states are too close to rank with confidence. One of them has opposed spins and no net moment, and the values are for another.", "This is the lowest state found from seven collinear starts. The list's distances and energies, per Pa, are from rougher runs with fewer k-points, on the structure relaxed from parallel spins. With the full k-points, and relaxed only where that promised a gain, the best other state lies within 0.1 meV per Pa of it. In the rougher runs, an opposed order at +1.9 meV per Pa has a gap in r²SCAN+rVV10 that is 0.05 eV wider than parallel spins'. The list leaves out further states, from +2.3 up."]}}